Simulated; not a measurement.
{"formula": "GaAl7N8", "space_group": "Cm", "property": "a dopant's or impurity's charge states, levels and formation energy", "of": {"defect": "Ru on Ga's site"}, "series": ["Guests on Ga's site in GaAl7N8 (Cm)", "Ru on Ga's site in different crystals"], "results": {"r²SCAN": {"method": {"name": "r²SCAN supercell at one k-point, searched from several starting structures in PBEsol, corrected for its size, and set against HSE06's band edges, with the energies of the states that are stable or nearly so from a larger supercell of 128 atoms", "program": "VASP 6.6.1 for the supercells and the alignment of the band edges, and our DFT code for the host's permittivities, gap in HSE06 and competing phases, with our own scripts for the search, the relaxations and the size correction", "known_error": "As it's run here, against 33 measured levels of 4d and 5d metals on a site (21 in Si or Ge), this method was 0.18 eV off on average, or 14% of the gap (35% at worst), and mostly too high, where guessing mid-gap is 26% off. Any that it didn't find in the gap (5) count as at its edge. That passed our mark. The tests of the method as it's run here weren't blind: the calculation, and our rules for which values count, were refined after results on those cases had been seen, though nothing was fitted to them. Formation energies were checked only for 8 interstitial 3d metals in Si, and were 0.43 eV (16%) from measured ones on average, and mostly too low.", "formation_energies": "They are VASP's, all lowered by 0.03 eV, which is our DFT code's difference from it on single points at a charge of +1, each with its own elements. That is because VASP's PAW files here are lighter. At a charge of +3 the shifted energy still lies about 0.10 eV above our DFT code's."}, "values": {"host_band_gap_in_HSE06_eV": 5.23, "stable_charges": [3, 2, 1, 0, -1, -2], "transition_levels": [{"charges": "+3/+2", "above_valence_band_eV": 0.22, "below_conduction_band_eV": 5.01}, {"charges": "+2/+1", "above_valence_band_eV": 1.04, "below_conduction_band_eV": 4.19}, {"charges": "+1/0", "above_valence_band_eV": 2.91, "below_conduction_band_eV": 2.32}, {"charges": "0/-1", "above_valence_band_eV": 3.63, "below_conduction_band_eV": 1.6}, {"charges": "-1/-2", "above_valence_band_eV": 4.3, "below_conduction_band_eV": 0.92}], "formation_energy_with_fermi_level_at_valence_band_top_eV": {"+3": 1.27, "+2": 1.49, "+1": 2.53, "0": 5.44, "-1": 9.08, "-2": 13.38, "-3": 18.86}, "formation_energy_with_fermi_level_in_mid_gap_eV": 5.15, "growth_for_these_energies": {"favours_the_defect": "most", "chemical_potentials_from_elements_at_0_K_eV": {"Ru": -0.79, "Ga": -0.27}, "in_equilibrium_with": ["N₂ gas at 1000 K and 1 bar", "solid RuGa₃ from the Materials Project", "solid GaN from the Materials Project"]}, "unpaired_electrons": {"+3": 2, "+2": 1, "+1": 0, "0": 1, "-1": null, "-2": 3}, "capture_of_a_carrier": {"charge_before": 0, "captures": "hole", "zero_phonon_line_eV": 2.91, "relaxation_energy_eV": 0.72, "mean_phonon_energy_meV": 78, "huang_rhys_factor": 9.3, "classical_barrier_to_nonradiative_capture_eV": 1.65, "emission_peak_if_radiative_eV": 2.19, "emission_width_at_300_K_eV": 0.59}}, "bader_charges": {"method": "Bader's partition of r²SCAN's density in our DFT code, on VASP's structures and spins, in units of e. They are usually much smaller than formal charges.", "by_the_cell's_charge": {"+3": {"guest": 1.63, "atom_that_it_replaces": 1.65, "nearest_neighbours": [{"element": "N", "count": 4, "mean_charge": -1.76, "in_the_perfect_crystal": -2.29}]}, "+2": {"guest": 1.45, "atom_that_it_replaces": 1.65, "nearest_neighbours": [{"element": "N", "count": 4, "mean_charge": -1.89, "in_the_perfect_crystal": -2.29}]}, "+1": {"guest": 1.24, "atom_that_it_replaces": 1.65, "nearest_neighbours": [{"element": "N", "count": 4, "mean_charge": -2.01, "in_the_perfect_crystal": -2.29}]}, "0": {"guest": 1.02, "atom_that_it_replaces": 1.65, "nearest_neighbours": [{"element": "N", "count": 4, "mean_charge": -2.15, "in_the_perfect_crystal": -2.29}]}, "−1": {"guest": 0.8, "atom_that_it_replaces": 1.65, "nearest_neighbours": [{"element": "N", "count": 4, "mean_charge": -2.27, "in_the_perfect_crystal": -2.29}]}, "−2": {"guest": 0.33, "atom_that_it_replaces": 1.65, "nearest_neighbours": [{"element": "N", "count": 4, "mean_charge": -2.33, "in_the_perfect_crystal": -2.29}]}}}, "second_code": {"method": "Our DFT code repeated the stable states in r²SCAN as single points on VASP's structures and spins, with its own PAW files and its own energies of the elements. It then searched each for a lower electronic state, with the spin free and the atoms held. The structures, the band edges, any change in a larger supercell and any hydrogen-like estimate are taken from the first calculation, so those aren't checked.", "levels_above_valence_band": {"(+3/+2)": {"VASP_eV": 0.22, "dft_eV": 0.27, "difference_as_percent_of_the_gap": 0.9}, "(+2/+1)": {"VASP_eV": 1.04, "dft_eV": 1.1, "difference_as_percent_of_the_gap": 1.0}, "(+1/0)": {"VASP_eV": 2.91, "dft_eV": 2.92, "difference_as_percent_of_the_gap": 0.2}, "(0/−1)": {"VASP_eV": 3.63, "dft_eV": 3.62, "difference_as_percent_of_the_gap": -0.2}, "(−1/−2)": {"VASP_eV": 4.3, "dft_eV": 4.29, "difference_as_percent_of_the_gap": -0.2}}, "formation_energy_from_the_elements_in_mid_gap": {"VASP_eV": 4.65, "dft_eV": 4.63, "difference_as_percent": -0.6}, "search_by_charge": {"+3": "It found no state more than 0.05 eV lower.", "+2": "It found no state more than 0.05 eV lower.", "+1": "It found no state more than 0.05 eV lower.", "0": "It found no state more than 0.05 eV lower.", "−1": "It found no state more than 0.05 eV lower.", "−2": "It found no state more than 0.05 eV lower."}}, "g0w0": {"method": "Our DFT code ran G₀W₀ from r²SCAN, without spin–orbit coupling, on the host's own cell, with a k-mesh of 3×3×3, and on the defect's closed shells, with the supercell's 64 sites and one k-point. A closed shell's quasiparticle gives the level with the atoms held, and our own code corrects that for the cell's size, taking its charge as a point. VASP's energy of the relaxation that follows is added where an electron leaves, and subtracted where one arrives. A level that takes several electrons at once is the mean of its steps. These levels weren't converged in the cell's size or checked against measurements, and a d or f level can depend strongly on the functional from which G₀W₀ starts.", "host's_gap_eV": 5.96, "levels": {"(+2/+1)": {"r²SCAN's_level_as_percent_of_HSE06's_gap": 20, "G₀W₀'s_level_above_its_valence_band_eV": 1.26, "as_percent_of_its_gap": 21, "steps": [{"from_charge": 1, "to_charge": 2, "G₀W₀'s_level_with_the_atoms_held_eV": 0.71, "r²SCAN's_relaxation_energy_eV": 0.52, "change_in_a_larger_supercell_eV": 0.02}]}, "(+1/0)": {"r²SCAN's_level_as_percent_of_HSE06's_gap": 56, "G₀W₀'s_level_above_its_valence_band_eV": 3.11, "as_percent_of_its_gap": 52, "steps": [{"from_charge": 1, "to_charge": 0, "G₀W₀'s_level_with_the_atoms_held_eV": 3.71, "r²SCAN's_relaxation_energy_eV": 0.63, "change_in_a_larger_supercell_eV": 0.04}]}}}}, "HSE06": {"method": {"name": "HSE06 supercell at one k-point, with the atoms relaxed from where r²SCAN left them after a search in PBEsol, and corrected for its size, with r²SCAN's changes of energy in a larger supercell of 128 atoms", "program": "Our DFT code, after the semilocal runs in VASP 6.6.1, with our own scripts for the search, the relaxations and the size correction", "known_error": "As it's run here, against 33 measured levels of 4d and 5d metals on a site (21 in Si or Ge), this method was 0.12 eV off on average, or 10% of the gap (32% at worst), and mostly too high, where guessing mid-gap is 26% off. Any that it didn't find in the gap (6) count as at its edge. That passed our mark. The tests of the method as it's run here weren't blind: the calculation, and our rules for which values count, were refined after results on those cases had been seen, though nothing was fitted to them."}, "values": {"host_band_gap_eV": 5.23, "stable_charges": [2, 1, 0, -1, -2], "transition_levels": [{"charges": "+2/+1", "above_valence_band_eV": 0.79, "below_conduction_band_eV": 4.44}, {"charges": "+1/0", "above_valence_band_eV": 2.75, "below_conduction_band_eV": 2.47}, {"charges": "0/-1", "above_valence_band_eV": 3.44, "below_conduction_band_eV": 1.79}, {"charges": "-1/-2", "above_valence_band_eV": 4.21, "below_conduction_band_eV": 1.02}], "capture_of_a_carrier": {"charge_before": 0, "captures": "hole", "zero_phonon_line_eV": 2.75, "relaxation_energy_eV": 0.72, "mean_phonon_energy_meV": 83, "huang_rhys_factor": 8.6, "classical_barrier_to_nonradiative_capture_eV": 1.45, "emission_peak_if_radiative_eV": 2.04, "emission_width_at_300_K_eV": 0.6}}}, "DD-RSH-CAM": {"method": {"name": "DD-RSH-CAM supercell at one k-point, with the atoms relaxed from where r²SCAN left them after a search in PBEsol, and corrected for its size, with r²SCAN's changes of energy in a larger supercell of 128 atoms", "program": "Our DFT code, after the semilocal runs in VASP 6.6.1, with our own scripts for the search, the relaxations and the size correction", "known_error": "As it's run here, against 31 measured levels of 4d and 5d metals on a site (21 in Si or Ge), this method was 0.17 eV off on average, or 13% of the gap (32% at worst), and mostly too high, where guessing mid-gap is 25% off. Any that it didn't find in the gap (6) count as at its edge. That passed our mark. It gave no value for 2 more. The tests of the method as it's run here weren't blind: the calculation, and our rules for which values count, were refined after results on those cases had been seen, though nothing was fitted to them."}, "values": {"host_band_gap_eV": 5.99, "stable_charges": [3, 2, 1, 0, -1, -2], "transition_levels": [{"charges": "+3/+2", "above_valence_band_eV": 0.31, "below_conduction_band_eV": 5.68}, {"charges": "+2/+1", "above_valence_band_eV": 1.18, "below_conduction_band_eV": 4.81}, {"charges": "+1/0", "above_valence_band_eV": 3.2, "below_conduction_band_eV": 2.78}, {"charges": "0/-1", "above_valence_band_eV": 3.64, "below_conduction_band_eV": 2.34}, {"charges": "-1/-2", "above_valence_band_eV": 4.94, "below_conduction_band_eV": 1.05}], "capture_of_a_carrier": {"charge_before": 0, "captures": "hole", "zero_phonon_line_eV": 3.2, "relaxation_energy_eV": 0.77, "mean_phonon_energy_meV": 83, "huang_rhys_factor": 9.3, "classical_barrier_to_nonradiative_capture_eV": 1.91, "emission_peak_if_radiative_eV": 2.43, "emission_width_at_300_K_eV": 0.62}}}}, "agreement": "The functionals r²SCAN, HSE06 and DD-RSH-CAM agree that this defect can turn positive (a donor level) or negative (an acceptor level), but not on its charges: in r²SCAN and DD-RSH-CAM it is stable at a charge of +3, +2, +1, 0, −1 and −2; in HSE06 at +2, +1, 0, −1 and −2. A level counts here however deep it is, and needn't dope the crystal. Of the levels that can be compared, (0/−1) differs most: r²SCAN, HSE06 and DD-RSH-CAM put it 69%, 66% and 61% of the way up their gaps, and differ by 8% of the gap. These results aren't independent: the hybrids start from r²SCAN's structures and spins, or from each other's, and try no other charge, and r²SCAN takes HSE06's band edges.", "formation_energy_from_the_elements_in_mid_gap": {"about": "The guest comes from its element at 0 K, and any atom that it replaces returns to its own, so no compound limits their chemical potentials. The Fermi level is in the middle of HSE06's gap, and each method has its own lowest charge there. The elements have r²SCAN's structures and magnetic orders in each method, but for weak moments and moves worth under 0.05 eV, and any change that r²SCAN found in a larger supercell is added in each. Unless it's noted otherwise, the r²SCAN and rev-vdW-DF2 values are VASP's, shifted by our DFT code's difference from it on single points in r²SCAN. The HSE06 value comes from the same code and supercells as its levels, with no dispersion forces. The rev-vdW-DF2 value comes from single points in VASP on r²SCAN's structures and spins, at each charge within 0.5 eV of the lowest in r²SCAN. HSE06's and rev-vdW-DF2's formation energies haven't been checked against measurements. HSE06's value rests on elemental Ru, and a hybrid is poorly suited to a metal with partly filled d bands.", "r²SCAN": {"program": "VASP, shifted towards our DFT code", "charge": 1, "energy_eV": 4.63}, "HSE06": {"program": "our DFT code", "charge": 1, "energy_eV": 4.36, "by_charge_with_fermi_level_at_valence_band_top_eV": {"+2": 0.96, "+1": 1.75, "0": 4.5, "−1": 7.94, "−2": 12.15}}, "rev-vdW-DF2": {"program": "VASP, shifted towards our DFT code", "charge": 1, "energy_eV": 4.66}, "agreement": {"on_the_sign": "they agree", "spread_eV": 0.3, "spread_as_percent_of_the_mean_size": 7}}, "explaining_quantities": {"about": "These are for the first supercell, and the charges that came out stable, except those whose energy is only an estimate. Each functional relaxes from the last one's structure, and stops once it's predicted to gain under 8 meV more (16 in r²SCAN, after its first step), so distances may be a few hundredths of an Å off its own minimum, or still the last one's. One k-point can split bonds that should be equal, by as much as 6% for a soft centre in a narrow gap, and so a splitting of that size doesn't show a real distortion. A guest's move off its site may be false too. Orbitals are Kohn–Sham ones at the supercell's one k-point, which misses the band edges, and count from that functional's own valence-band top with no correction for the cell's charge, so they aren't transition levels. The nearest atoms needn't all be bonded.", "host_band_edges_on_r²SCAN's_structure_with_the_mean_potentials_aligned": {"r²SCAN": {"valence_band_top_eV": 0.0, "conduction_band_bottom_eV": 4.48}, "HSE06": {"valence_band_top_eV": -0.63, "conduction_band_bottom_eV": 4.59}}, "host_static_permittivity_in_r²SCAN_principal_values": [8.0, 8.0, 9.3], "r²SCAN": {"moments_and_shares": "within VASP's atomic spheres", "nearest_atoms_of_the_replaced_atom_Å": {"N": [1.94, 1.94, 1.94, 1.95]}, "by_charge": {"+3": {"nearest_atoms_Å": {"N": [1.88, 1.88, 1.88, 1.91]}, "guest_off_its_site_Å": 0.07, "largest_move_of_a_host_atom_Å": 0.11, "the_cell's_moment_μB": 2, "moment_on_the_guest_μB": 1.14, "highest_filled_orbital": {"eV": -0.31, "percent_on_the_guest": 14}, "lowest_empty_orbital": {"eV": 0.68, "percent_on_the_guest": 64}}, "+2": {"nearest_atoms_Å": {"N": [1.9, 1.9, 1.95, 1.99]}, "guest_off_its_site_Å": 0.13, "largest_move_of_a_host_atom_Å": 0.09, "the_cell's_moment_μB": 1, "moment_on_the_guest_μB": 0.65, "highest_filled_orbital": {"eV": 0.65, "percent_on_the_guest": 66}, "lowest_empty_orbital": {"eV": 1.04, "percent_on_the_guest": 68}}, "+1": {"nearest_atoms_Å": {"N": [1.96, 1.96, 1.96, 2.06]}, "guest_off_its_site_Å": 0.15, "largest_move_of_a_host_atom_Å": 0.06, "the_cell's_moment_μB": 0, "highest_filled_orbital": {"eV": 1.07, "percent_on_the_guest": 71}, "lowest_empty_orbital": {"eV": 2.62, "percent_on_the_guest": 68}}, "0": {"nearest_atoms_Å": {"N": [2.03, 2.04, 2.04, 2.13]}, "guest_off_its_site_Å": 0.23, "largest_move_of_a_host_atom_Å": 0.22, "the_cell's_moment_μB": 1, "moment_on_the_guest_μB": 0.68, "highest_filled_orbital": {"eV": 2.23, "percent_on_the_guest": 67}, "lowest_empty_orbital": {"eV": 2.99, "percent_on_the_guest": 70}}, "-1": {"is_settled": false, "nearest_atoms_Å": {"N": [2.08, 2.08, 2.19, 2.19]}, "guest_off_its_site_Å": 0.21, "largest_move_of_a_host_atom_Å": 0.25, "the_cell's_moment_μB": 4, "moment_on_the_guest_μB": 2.82, "highest_filled_orbital": {"eV": 2.29, "percent_on_the_guest": 85}, "lowest_empty_orbital": {"eV": 3.04, "percent_on_the_guest": 87}}, "-2": {"nearest_atoms_Å": {"N": [2.13, 2.22, 2.23, 2.23]}, "guest_off_its_site_Å": 0.28, "largest_move_of_a_host_atom_Å": 0.46, "the_cell's_moment_μB": 3, "moment_on_the_guest_μB": 2.12, "highest_filled_orbital": {"eV": 2.87, "percent_on_the_guest": 87}, "lowest_empty_orbital": {"eV": 4.37, "percent_on_the_guest": 78}}}}, "HSE06": {"moments_and_shares": "Hirshfeld's and Voronoi's, in our DFT code", "nearest_atoms_of_the_replaced_atom_Å": {"N": [1.93, 1.93, 1.94, 1.95]}, "by_charge": {"+2": {"nearest_atoms_Å": {"N": [1.87, 1.87, 1.91, 1.96]}, "guest_off_its_site_Å": 0.12, "largest_move_of_a_host_atom_Å": 0.11, "the_cell's_moment_μB": 1, "moment_on_the_guest_μB": 0.65, "highest_filled_orbital": {"eV": 0.37, "percent_on_the_guest": 44}, "lowest_empty_orbital": {"eV": 2.11, "percent_on_the_guest": 56}}, "+1": {"nearest_atoms_Å": {"N": [1.93, 1.93, 1.93, 2.03]}, "guest_off_its_site_Å": 0.14, "largest_move_of_a_host_atom_Å": 0.06, "the_cell's_moment_μB": 0, "highest_filled_orbital": {"eV": 0.84, "percent_on_the_guest": 51}, "lowest_empty_orbital": {"eV": 3.73, "percent_on_the_guest": 47}}, "0": {"nearest_atoms_Å": {"N": [2.01, 2.01, 2.01, 2.09]}, "guest_off_its_site_Å": 0.21, "largest_move_of_a_host_atom_Å": 0.19, "the_cell's_moment_μB": 1, "moment_on_the_guest_μB": 0.67, "highest_filled_orbital": {"eV": 2.18, "percent_on_the_guest": 47}, "lowest_empty_orbital": {"eV": 4.04, "percent_on_the_guest": 50}}, "-1": {"nearest_atoms_Å": {"N": [2.08, 2.09, 2.17, 2.17]}, "guest_off_its_site_Å": 0.18, "largest_move_of_a_host_atom_Å": 0.25, "the_cell's_moment_μB": 4, "moment_on_the_guest_μB": 2.83, "highest_filled_orbital": {"eV": 2.04, "percent_on_the_guest": 70}, "lowest_empty_orbital": {"eV": 4.37, "percent_on_the_guest": 72}}, "-2": {"nearest_atoms_Å": {"N": [2.14, 2.2, 2.21, 2.21]}, "guest_off_its_site_Å": 0.23, "largest_move_of_a_host_atom_Å": 0.42, "the_cell's_moment_μB": 3, "moment_on_the_guest_μB": 2.13, "highest_filled_orbital": {"eV": 2.73, "percent_on_the_guest": 73}, "lowest_empty_orbital": {"eV": 5.55, "percent_on_the_guest": 48}}}}, "DD-RSH-CAM": {"moments_and_shares": "Hirshfeld's and Voronoi's, in our DFT code", "nearest_atoms_of_the_replaced_atom_Å": {"N": [1.93, 1.93, 1.94, 1.95]}, "by_charge": {"+3": {"nearest_atoms_Å": {"N": [1.84, 1.84, 1.84, 1.86]}, "guest_off_its_site_Å": 0.05, "largest_move_of_a_host_atom_Å": 0.14, "the_cell's_moment_μB": 2, "moment_on_the_guest_μB": 1.26, "highest_filled_orbital": {"eV": -0.38, "percent_on_the_guest": 2}, "lowest_empty_orbital": {"eV": 2.76, "percent_on_the_guest": 52}}, "+2": {"nearest_atoms_Å": {"N": [1.86, 1.86, 1.91, 1.95]}, "guest_off_its_site_Å": 0.11, "largest_move_of_a_host_atom_Å": 0.11, "the_cell's_moment_μB": 1, "moment_on_the_guest_μB": 0.72, "highest_filled_orbital": {"eV": 0.18, "percent_on_the_guest": 38}, "lowest_empty_orbital": {"eV": 3.27, "percent_on_the_guest": 57}}, "+1": {"nearest_atoms_Å": {"N": [1.93, 1.93, 1.93, 2.01]}, "guest_off_its_site_Å": 0.11, "largest_move_of_a_host_atom_Å": 0.05, "the_cell's_moment_μB": 0, "highest_filled_orbital": {"eV": 0.56, "percent_on_the_guest": 44}, "lowest_empty_orbital": {"eV": 4.8, "percent_on_the_guest": 46}}, "0": {"nearest_atoms_Å": {"N": [2.01, 2.01, 2.02, 2.08]}, "guest_off_its_site_Å": 0.17, "largest_move_of_a_host_atom_Å": 0.18, "the_cell's_moment_μB": 1, "moment_on_the_guest_μB": 0.71, "highest_filled_orbital": {"eV": 2.0, "percent_on_the_guest": 43}, "lowest_empty_orbital": {"eV": 5.11, "percent_on_the_guest": 50}}, "-1": {"nearest_atoms_Å": {"N": [2.1, 2.11, 2.17, 2.17]}, "guest_off_its_site_Å": 0.13, "largest_move_of_a_host_atom_Å": 0.25, "the_cell's_moment_μB": 4, "moment_on_the_guest_μB": 2.99, "highest_filled_orbital": {"eV": 1.89, "percent_on_the_guest": 70}, "lowest_empty_orbital": {"eV": 5.7, "percent_on_the_guest": 70}}, "-2": {"nearest_atoms_Å": {"N": [2.18, 2.21, 2.22, 2.22]}, "guest_off_its_site_Å": 0.2, "largest_move_of_a_host_atom_Å": 0.42, "the_cell's_moment_μB": 3, "moment_on_the_guest_μB": 2.27, "highest_filled_orbital": {"eV": 2.69, "percent_on_the_guest": 74}, "lowest_empty_orbital": {"eV": 6.83, "percent_on_the_guest": 39}}}}}, "structure": {"host": {"relaxed_in": "r²SCAN", "relaxed_by": "our DFT code", "cell": {"a": 10.019, "b": 6.231, "c": 7.364, "beta": 132.87}, "sites": [["Ga", "2a", 0, 0, 0], ["Al", "2a", 0.0854, 0, 0.6667], ["Al", "2a", 0.5012, 0, 0.0005], ["Al", "2a", 0.5827, 0, 0.666], ["Al", "4b", 0.2511, 0.2502, 0.5008], ["Al", "4b", 0.3348, 0.2494, 0.1681], ["N", "2a", 0.3109, 0, 0.0007], ["N", "2a", 0.3929, 0, 0.6667], ["N", "2a", 0.8052, 0, 1], ["N", "2a", 0.8928, 0, 0.6602], ["N", "4b", 0.0613, 0.2506, 0.5008], ["N", "4b", 0.1471, 0.2548, 0.1709]], "starting_structure": "an ordered model of a disordered alloy, made by putting other elements into a structure from the Materials Project or the Crystallography Open Database and relaxing it with the learned potential PET-OMat"}, "defect_in_r²SCAN": {"supercell_vectors_Å": [[-5.009, -6.231, -5.396], [5.009, -6.231, 5.396], [-5.01, -6.231, 5.398]], "the_16_nearest_atoms_from_the_guest_by_charge_Å": {"+3": [["N", 0.55, 0.0, -1.8], ["N", 0.54, 1.56, 0.9], ["N", 0.54, -1.56, 0.9], ["N", -1.91, 0.0, 0.0], ["N", 3.03, 0.0, 0.0], ["Al", 2.54, 1.57, 0.91], ["Al", 2.54, -1.57, 0.91], ["Al", 2.56, 0.0, -1.81], ["Al", -2.58, -1.63, 0.94], ["Al", -2.58, 1.63, 0.94], ["Al", -0.09, -1.64, -2.74], ["Al", -0.09, 1.63, -2.74], ["Al", -0.09, 1.56, 2.79], ["Al", -0.09, -1.56, 2.79], ["Al", -0.09, 3.2, -0.04], ["Al", -0.09, -3.2, -0.04]], "+2": [["N", 0.49, 1.62, 0.86], ["N", 0.49, -1.62, 0.86], ["N", 0.52, 0.0, -1.88], ["N", -1.99, 0.0, -0.04], ["N", 2.96, 0.0, -0.04], ["Al", 2.46, 1.58, 0.87], ["Al", 2.46, -1.58, 0.87], ["Al", 2.47, 0.0, -1.87], ["Al", -0.14, 1.57, 2.72], ["Al", -0.14, -1.57, 2.72], ["Al", -2.62, -1.6, 0.88], ["Al", -2.62, 1.6, 0.88], ["Al", -0.14, 3.19, -0.09], ["Al", -0.14, -3.19, -0.09], ["Al", -0.14, -1.6, -2.77], ["Al", -0.14, 1.6, -2.77]], "+1": [["N", 0.47, 1.64, 0.95], ["N", 0.47, -1.64, 0.95], ["N", 0.49, 0.0, -1.9], ["N", -2.06, 0.0, 0.0], ["N", 2.9, 0.0, 0.0], ["Al", 2.4, -1.58, 0.92], ["Al", 2.4, 1.58, 0.92], ["Al", 2.41, 0.0, -1.83], ["Al", -0.17, -1.59, -2.73], ["Al", -0.17, 1.59, -2.73], ["Al", -0.17, 3.16, -0.02], ["Al", -0.17, -3.16, -0.02], ["Al", -0.17, 1.57, 2.75], ["Al", -0.17, -1.57, 2.75], ["Al", -2.64, -1.57, 0.91], ["Al", -2.64, 1.57, 0.91]], "0": [["N", 0.44, 0.0, -1.98], ["N", 0.41, 1.67, 1.09], ["N", 0.41, -1.67, 1.09], ["N", -2.12, 0.0, 0.06], ["N", 2.81, 0.0, 0.07], ["Al", 2.32, 0.0, -1.79], ["Al", 2.29, 1.58, 1.01], ["Al", 2.29, -1.58, 1.01], ["Al", -0.23, -1.59, -2.67], ["Al", -0.23, 1.58, -2.68], ["Al", -0.22, 3.13, 0.08], ["Al", -0.22, -3.13, 0.08], ["Al", -2.7, 0.0, -1.73], ["Al", -0.23, 1.56, 2.83], ["Al", -0.23, -1.57, 2.83], ["Al", -2.69, -1.55, 0.98]], "-1, not settled": [["N", 0.89, 0.0, -1.88], ["N", -2.07, 0.0, 0.19], ["N", 0.81, -1.69, 1.14], ["N", 0.8, 1.69, 1.14], ["Al", -2.39, 0.0, -1.64], ["Al", 0.15, -1.55, -2.55], ["Al", 0.15, 1.56, -2.55], ["Al", -2.39, -1.58, 1.09], ["Al", -2.4, 1.58, 1.09], ["Al", 0.14, -3.09, 0.16], ["Al", 0.14, 3.1, 0.16], ["Al", 2.72, 0.0, -1.66], ["Al", 2.65, 1.55, 1.07], ["Al", 2.65, -1.54, 1.07], ["Al", 0.15, -1.56, 2.85], ["Al", 0.15, 1.56, 2.85]], "-2": [["N", -2.13, 0.0, 0.02], ["N", 1.02, 0.0, -1.97], ["N", 1.0, 1.71, 1.03], ["N", 1.0, -1.71, 1.03], ["Al", -2.25, 0.0, -1.8], ["Al", -2.24, -1.57, 0.94], ["Al", -2.24, 1.57, 0.94], ["Al", 0.3, -1.54, -2.65], ["Al", 0.3, 1.54, -2.65], ["Al", 0.3, 3.07, 0.03], ["Al", 0.3, -3.07, 0.03], ["Al", 0.3, 1.55, 2.71], ["Al", 0.3, -1.55, 2.71], ["Al", 2.82, 1.55, 0.93], ["Al", 2.82, -1.55, 0.93], ["Al", 2.85, 0.0, -1.77]]}}}, "notes": {"on all the methods": ["Charges from +3 to −5 were calculated, in a supercell of 64 atoms whose images lie 9.6 Å apart. There, at one mean-value k-point, away from Γ, VASP relaxed 101 defect structures with PBEsol, and then, with r²SCAN, the best at each charge that the defect held. A relaxation stops, often at its first step in the second functional, once it is predicted to gain under 4 meV more in the first or 8 meV in the second (16 after its first step), and that gain is counted. One that runs out of steps may have up to 50 meV left. The size correction (after Kumagai and Oba) uses a static permittivity of 8.0 to 9.3 by axis. Of the structures in PBEsol, 44 began from random distortions, at charges of +3, +2, +1, 0, −1, −2 and −3. Where PBEsol left other forms near the best there, the lowest few were relaxed in r²SCAN too. Last, five in PBEsol began from the best structure of a nearby charge. That stage found no clearly lower state that is counted.", "Only the nearest neighbours are listed, so longer bonds may be left out.", "Every value leaves out spin–orbit coupling, which in r²SCAN hardly changes the host's gap.", "The host was relaxed with its symmetry kept. On a coarser k-mesh that both codes took, VASP's gap with the supercell's PAW files differs from our DFT code's in HSE06 by −0.008 eV (−0.2%), and in DD-RSH-CAM by −0.045 eV (−0.7%). The conduction-band bottom is set by our DFT code's gap, so depths below it from VASP's cells would change by as much against VASP's own.", "DD-RSH-CAM's share of exact exchange comes from the electronic permittivity in r²SCAN, and wasn't made self-consistent. Fitted to the screening in the random-phase approximation on r²SCAN's bands, its inverse range is 1.44 Å⁻¹.", "The search can still miss a lower structure. In 91 settled defects of a random sample, twelve further random starting structures at each charge that they held lowered the least energy at some Fermi level by over 0.1 eV in 11, in r²SCAN's first supercell. The median of those falls was 0.4 eV (17% of the gap), and the largest 1.9 eV. Counting unstable charges too, 27 of 424 states fell by over 0.1 eV. This record's values include no such further random structures.", "To scale any error here, 0.1 eV is 1.9% of this crystal's gap in HSE06. The tests and other runs of ours that the methods' notes cite mostly used earlier builds of the programs."], "on r²SCAN": ["Aligned by the mean electrostatic potential, HSE06's valence-band top lies 0.63 eV below r²SCAN's, and its conduction-band bottom 0.11 eV above r²SCAN's, whose gap is 4.48 eV with the supercell's settings. Unless it is said below, a deep level stays put while those edges move, so its depth changes by that edge's shift.", "With r²SCAN, VASP also relaxed the states that are stable or nearly so in a larger supercell, of 128 atoms whose images lie 11.8 Å apart, and corrected them likewise. That changed their energies by +0.01 eV at +3, +0.04 eV at +2, +0.06 eV at +1, +0.09 eV at 0, +0.05 eV at −1, +0.05 eV at −2 and +0.19 eV at −3. The results include those changes, while the structures and the relaxation that follows a capture are the first cell's. Any other charge takes the change of the nearest one that was repeated. Counting from the valence-band top, the first cell alone gave (+3/+2) at 0.19 eV; (+2/+1) at 1.02 eV; (+1/0) at 2.87 eV; (0/−1) at 3.67 eV; (−1/−2) at 4.30 eV.", "At a charge of −1, with four unpaired electrons and 82% of the atoms' spin on one Ru, it has 4 N at 2.08 to 2.19 Å, where Ga had 4 N at 1.94 Å. At a charge of −2, with three unpaired electrons and 86% of the atoms' spin on one Ru, it has 4 N at 2.13 to 2.23 Å, where Ga had 4 N at 1.94 Å, and lies 0.3 Å off the site. At a charge of 0, with one unpaired electron and 81% of the atoms' spin on one Ru, it has 4 N at 2.03 to 2.13 Å, where Ga had 4 N at 1.94 Å. At a charge of +1, it has 4 N at 1.96 to 2.06 Å, where Ga had 4 N at 1.94 Å. At a charge of +2, with one unpaired electron and 72% of the atoms' spin on one Ru, it has 4 N at 1.90 to 1.99 Å, where Ga had 4 N at 1.94 Å.", "These energies put the crystal 2 meV per atom above its competing phases of other formulas, which is within the functional's error, so it is taken as level with them, which narrows the chemical potentials' range or fixes them.", "At a charge of 0 the defect can capture a hole from the valence-band top, which frees 2.91 eV. The atoms then move, by 1.3 amu^½ Å in mass-weighted distance, and give 0.72 eV to phonons, so the emission peaks at 2.19 eV. Of that relaxation, 0.22 eV is the correction for the cell's size, mostly for the ions' polarisation beyond it. The motion and its forces are only those within the cell. By the forces that set off that motion, the phonons' mean energy is 78 meV, and so the Huang–Rhys factor is 9.3. That makes the band 0.56 eV wide at half its height in the cold, and 0.59 eV at 300 K. The two states' parabolas cross 1.7 eV up, which is the classical barrier to capture without light. Any error in HSE06's gap passes into these energies. Stiff modes rule the phonons' mean energy, so the Huang–Rhys factor is a lower bound. This isn't the light of a transition within Ru's own d or f shells, which wasn't calculated. In our tests of an earlier version of this method in GaN, emission peaks were 0.15 to 0.9 eV too low, or 4 to 26% of its gap.", "Where Ru has a partly filled d or f shell, its levels are less sure, since r²SCAN misplaces such a shell. The spin isn't settled, since in the first supercell, with two unpaired electrons the charge of −1 lies only about 0.02 eV higher than with four. That near the valence-band top, and at so high a charge, (+3/+2) may not lie in the gap at all, given the error of the correction for the cell's size.", "With the Fermi level at the valence-band top, the formation energy is 25.17 eV at a charge of −4 and 31.39 eV at −5. By these runs those charges are never stable, and in a larger cell the defect may not keep them.", "N₂ is taken as no richer than at 1000 K and 1 bar, and all else is at 0 K.", "The size correction reaches 2.7 eV in the first supercell, so the energy at a charge of +3 and −3 is less sure. The level (+3/+2) lies inside r²SCAN's own valence band, and would leave the gap if it moved with that edge to HSE06's. Its structure at a charge of +3 isn't described here, and may differ by bonds that are broken or made. HSE06 often makes so wide a gap too narrow, by a few tenths of an eV or, in the widest, by over 2 eV, so levels may lie further from one edge or both than is given, and one just inside the true gap may be missed. The edges' error also passes into the formation energies of charged states, and of those with a shallow or localised carrier.", "The chemical potentials rest on energies at 0 K in r²SCAN, by our DFT code, of the elements, the host and any competing phases, each relaxed within its symmetry and searched for lower magnetic states in small cells. Those phases were picked from lists of known and predicted crystals by earlier calculations and learned potentials' estimates, so one may have been missed. Unmeasured cells that seem to be only the host with a little of the guest weren't counted."], "on HSE06": ["Our DFT code then relaxed the perfect cell and ten of the defect's structures in HSE06, on the same lattice. The perfect cell's atoms moved by up to 0.01 Å, which gained 0.01 eV, and the defect's structures were given the same moves beforehand. The valence-band top and the gap of 5.23 eV are HSE06's by our DFT code for the crystal's own cell, whose atoms were relaxed likewise, but on a k-mesh and with its symmetry kept. That hardly changed the gap.", "At each structure's end our DFT code searched for a lower electronic state, with the net spin free. The atoms were held in that search, so it can miss a state that is lower only once they have moved. For the states that count it found none more than 0.03 eV lower.", "With r²SCAN, VASP also relaxed the states that are stable or nearly so in a larger supercell, of 128 atoms whose images lie 11.8 Å apart, and corrected them likewise. That changed their energies by +0.01 eV at +3, +0.04 eV at +2, +0.06 eV at +1, +0.09 eV at 0, +0.05 eV at −1, +0.05 eV at −2 and +0.19 eV at −3. HSE06 wasn't run in that cell, and its energies at those charges are given the same changes. Any other charge takes the change of the nearest one that was repeated.", "As the Fermi level rises through the gap, the defect's charge goes from +2 to +1, then 0, then −1, then −2. (+2/+1) lies 0.79 eV above the valence-band top and 4.44 eV below the conduction-band bottom. (+1/0) lies 2.75 eV above the valence-band top and 2.47 eV below the conduction-band bottom. (0/−1) lies 3.44 eV above the valence-band top and 1.79 eV below the conduction-band bottom. (−1/−2) lies 4.21 eV above the valence-band top and 1.02 eV below the conduction-band bottom.", "Counting from the valence-band top, the study from r²SCAN's energies, in the same gap, has (+3/+2) at 0.22 eV; (+2/+1) at 1.04 eV; (+1/0) at 2.91 eV; (0/−1) at 3.63 eV; (−1/−2) at 4.30 eV.", "At a charge of −1, with four unpaired electrons and 71% of the atoms' spin on one Ru, it has 4 N at 2.08 to 2.17 Å, where Ga had 4 N at 1.93 Å. At a charge of 0, with one unpaired electron and 67% of the atoms' spin on one Ru, it has 4 N at 2.01 to 2.09 Å, where Ga had 4 N at 1.93 Å. At a charge of −2, with three unpaired electrons and 71% of the atoms' spin on one Ru, it has 4 N at 2.14 to 2.21 Å, where Ga had 4 N at 1.93 Å. At a charge of +1, it has 4 N at 1.93 to 2.03 Å, where Ga had 4 N at 1.93 Å. At a charge of +2, with one unpaired electron and 64% of the atoms' spin on one Ru, it has 4 N at 1.87 to 1.96 Å, where Ga had 4 N at 1.93 Å.", "The defect's own relaxation in HSE06 gained 0.06 eV at +3, 0.05 eV at +2, 0.04 eV at +1, 0.03 eV at 0, 0.02 eV at −1, 0.02 eV at −2, 0.01 eV at −3, 0.02 eV at −4 and 0.06 eV at −5.", "At a charge of 0 the defect can capture a hole from the valence-band top, which frees 2.75 eV. The atoms then move, by 1.3 amu^½ Å in mass-weighted distance, and give 0.72 eV to phonons, so the emission peaks at 2.04 eV. Of that relaxation, 0.23 eV is the correction for the cell's size, mostly for the ions' polarisation beyond it. The motion and its forces are only those within the cell. By the forces that set off that motion, the phonons' mean energy is 83 meV, and so the Huang–Rhys factor is 8.6. That makes the band 0.57 eV wide at half its height in the cold, and 0.60 eV at 300 K. The two states' parabolas cross 1.5 eV up, which is the classical barrier to capture without light. Any error in HSE06's gap passes into these energies. Stiff modes rule the phonons' mean energy, so the Huang–Rhys factor is a lower bound. This isn't the light of a transition within Ru's own d or f shells, which wasn't calculated. This hybrid's light, as it's calculated here, wasn't checked against measurement.", "Where Ru has a partly filled d or f shell, its levels are less sure, since its starting structures and spins come from semilocal functionals, and a hybrid too can misplace such a shell.", "HSE06 often makes so wide a gap too narrow, by a few tenths of an eV or, in the widest, by over 2 eV, so levels may lie further from one edge or both than is given, and one just inside the true gap may be missed."], "on DD-RSH-CAM": ["Our DFT code then relaxed the perfect cell and ten of the defect's structures in DD-RSH-CAM, on the same lattice. The perfect cell's atoms moved by up to 0.01 Å, which gained 0.00 eV, and the defect's structures were given the same moves beforehand. The valence-band top and the gap of 5.99 eV are DD-RSH-CAM's by our DFT code for the crystal's own cell, whose atoms were relaxed likewise, but on a k-mesh and with its symmetry kept. That hardly changed the gap. DD-RSH-CAM's share of exact exchange falls from 100% at short range to 23% at long range, which is the inverse of the crystal's electronic permittivity, and is half way between at 0.3 Å.", "At each structure's end our DFT code searched for a lower electronic state, with the net spin free. The atoms were held in that search, so it can miss a state that is lower only once they have moved. For the states that count it found none more than 0.03 eV lower.", "With r²SCAN, VASP also relaxed the states that are stable or nearly so in a larger supercell, of 128 atoms whose images lie 11.8 Å apart, and corrected them likewise. That changed their energies by +0.01 eV at +3, +0.04 eV at +2, +0.06 eV at +1, +0.09 eV at 0, +0.05 eV at −1, +0.05 eV at −2 and +0.19 eV at −3. DD-RSH-CAM wasn't run in that cell, and its energies at those charges are given the same changes. Any other charge takes the change of the nearest one that was repeated.", "As the Fermi level rises through the gap, the defect's charge goes from +3 to +2, then +1, then 0, then −1, then −2. (+3/+2) lies 0.31 eV above the valence-band top and 5.68 eV below the conduction-band bottom. (+2/+1) lies 1.18 eV above the valence-band top and 4.81 eV below the conduction-band bottom. (+1/0) lies 3.20 eV above the valence-band top and 2.78 eV below the conduction-band bottom. (0/−1) lies 3.64 eV above the valence-band top and 2.34 eV below the conduction-band bottom. (−1/−2) lies 4.94 eV above the valence-band top and 1.05 eV below the conduction-band bottom.", "Counting from the valence-band top, the study from r²SCAN's energies, in HSE06's gap of 5.2 eV, has (+3/+2) at 0.22 eV; (+2/+1) at 1.04 eV; (+1/0) at 2.91 eV; (0/−1) at 3.63 eV; (−1/−2) at 4.30 eV. That puts (+3/+2) 5.01 eV, (+2/+1) 4.19 eV, (+1/0) 2.32 eV, (0/−1) 1.60 eV and (−1/−2) 0.92 eV below HSE06's conduction-band bottom.", "At a charge of −1, with four unpaired electrons and 75% of the atoms' spin on one Ru, it has 4 N at 2.10 to 2.17 Å, where Ga had 4 N at 1.94 Å. At a charge of 0, with one unpaired electron and 71% of the atoms' spin on one Ru, it has 4 N at 2.01 to 2.08 Å, where Ga had 4 N at 1.94 Å. At a charge of −2, with three unpaired electrons and 76% of the atoms' spin on one Ru, it has 4 N at 2.18 to 2.22 Å, where Ga had 4 N at 1.94 Å. At a charge of +1, it has 4 N at 1.93 to 2.01 Å, where Ga had 4 N at 1.94 Å. At a charge of +2, with one unpaired electron and 70% of the atoms' spin on one Ru, it has 4 N at 1.86 to 1.95 Å, where Ga had 4 N at 1.94 Å.", "The defect's own relaxation in DD-RSH-CAM gained 0.11 eV at +3, 0.08 eV at +2, 0.07 eV at +1, 0.05 eV at 0, 0.04 eV at −1, 0.04 eV at −2, 0.03 eV at −3, 0.05 eV at −4 and 0.17 eV at −5.", "At a charge of 0 the defect can capture a hole from the valence-band top, which frees 3.20 eV. The atoms then move, by 1.2 amu^½ Å in mass-weighted distance, and give 0.77 eV to phonons, so the emission peaks at 2.43 eV. Of that relaxation, 0.23 eV is the correction for the cell's size, mostly for the ions' polarisation beyond it. The motion and its forces are only those within the cell. By the forces that set off that motion, the phonons' mean energy is 83 meV, and so the Huang–Rhys factor is 9.3. That makes the band 0.60 eV wide at half its height in the cold, and 0.62 eV at 300 K. The two states' parabolas cross 1.9 eV up, which is the classical barrier to capture without light. Any error in DD-RSH-CAM's gap passes into these energies. Stiff modes rule the phonons' mean energy, so the Huang–Rhys factor is a lower bound. This isn't the light of a transition within Ru's own d or f shells, which wasn't calculated. This hybrid's light, as it's calculated here, wasn't checked against measurement.", "Where Ru has a partly filled d or f shell, its levels are less sure, since its starting structures and spins come from semilocal functionals, and a hybrid too can misplace such a shell."]}, "run_times": ["HSE06 single point, with a search for lower states, in our DFT code, 2 runs (64 atoms): 98 to 99 s each on 8 vCPUs (AMD EPYC).", "HSE06 relaxation, with a search for lower states, in our DFT code, 11 runs (64 atoms): 53 to 938 s each on 8 vCPUs (AMD EPYC, Intel Xeon).", "HSE06 band edges of the host in our DFT code (16 atoms): 16 s on 16 vCPUs (AMD EPYC).", "HSE06 relaxation of the host's own cell in our DFT code (16 atoms): 155 s on 8 vCPUs (Intel Xeon).", "HSE06 band edges of the host in our DFT code (16 atoms): 84 s on 8 vCPUs (Intel Xeon).", "DD-RSH-CAM single point, with a search for lower states, in our DFT code, 2 runs (64 atoms): 124 to 129 s each on 8 vCPUs (AMD EPYC).", "DD-RSH-CAM relaxation, with a search for lower states, in our DFT code, 11 runs (64 atoms): 70 to 1,924 s each on 8 vCPUs (AMD EPYC, Intel Xeon).", "DD-RSH-CAM band edges of the host in our DFT code (16 atoms): 28 s on 16 vCPUs (AMD EPYC).", "DD-RSH-CAM relaxation of the host's own cell in our DFT code (16 atoms): 94 s on 8 vCPUs (AMD EPYC).", "DD-RSH-CAM band edges of the host in our DFT code (16 atoms): 79 s on 8 vCPUs (AMD EPYC).", "HSE06 single point of a reference in our DFT code, 2 runs (2 to 4 atoms): 31 to 38 s each on 8 vCPUs (AMD EPYC).", "r²SCAN single point, with a search for lower states, in our DFT code, 7 runs (64 atoms): 20 to 343 s each on 8 vCPUs (AMD EPYC, Intel Xeon).", "r²SCAN single point of a reference in our DFT code, 2 runs (2 to 4 atoms): 4 to 7 s each on 8 vCPUs (AMD EPYC).", "G₀W₀ of the host in our DFT code (16 atoms): 24 s on 16 vCPUs (AMD EPYC).", "G₀W₀ of a doped supercell in our DFT code (64 atoms): 33 s on 16 vCPUs (Intel Xeon)."]}